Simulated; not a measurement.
{"formula": "NaMnGe2O6", "space_group": "C2/c", "property": "magnetocrystalline anisotropy and orbital moments", "method": {"name": "r²SCAN with spin–orbit coupling, in the projected form, by second variation", "program": "dft", "known_error": "Our tests hardly cover such a crystal, and so don't give its error. r²SCAN has no unique form for spins that can tilt. On 60 random magnets with small cells, in the DFT code but with older PAW data and coarser k-meshes, the spin–orbit part in its multicollinear form, which we trust less, differed from the projected form's by a median of 21%, and had the other sign for 6. In the projected form, second variation came within 10% of self-consistent runs for 56 of the 58 of those that had both."}, "notes": ["The anisotropy field is 2K/M, the magnetic hardness is √(K/μ₀M²), and the bound on the energy product is for a coercivity as large as that field.", "None of the insulators with first-row d³ or high-spin d⁵ ions that we set against measurement had a measured anisotropy over 0.3 meV per magnetic atom. Where the calculated one was larger, PBE and r²SCAN have differed by as much as a factor of two or three.", "The anisotropy is for 0 K, and includes the dipolar energy. We haven't tested the orbital moments against measurements.", "An element's sites are numbered as they come in the structure.", "The remaining notes are on the crystal's structure and ground state.", "In our tests on oxides, the gap in r²SCAN with a U missed measured ones by 0.5 eV on average, and was about as often too wide as too narrow.", "r²SCAN+U can choose the wrong magnetic order, or give one to a crystal that really has none."], "caution": "Some of these results are doubtful; see the notes after them.", "structure": {"cell": {"a": 9.854, "b": 8.716, "c": 5.597, "beta": 104.77}, "sites": [["Na", "4e", 0, 0.1967, 0.25], ["Mn", "4e", 0, 0.588, 0.25], ["Ge", "8f", 0.2083, 0.0932, 0.7564], ["O", "8f", 0.1092, 0.419, 0.1535], ["O", "8f", 0.1353, 0.0148, 0.9856], ["O", "8f", 0.1379, 0.2743, 0.6847]], "relaxed_in": "r²SCAN+U (U = 1.7 eV on Mn)", "starting_structure": "a calculated one from the Materials Project"}, "values": {"anisotropy_constant_MJ_per_m3": 1.0, "anisotropy_energy_meV_per_magnetic_atom": 0.73, "easy_axis": "[0.26 0 1]", "direction_is_clear_of_the_known_error": null, "anisotropy_field_T": 6.3, "magnetic_hardness_parameter": 2.8, "bound_on_the_energy_product_kJ_per_m3": 32, "spin_magnetisation_T": 0.4, "orbital_moments_μB": {"spins along [0.26 0 1]": {"Mn": -0.025}, "spins along [1 0 −0.41]": {"Mn": -0.004}}}, "ground_state": {"method": "r²SCAN+U", "program": "dft", "energy_above_hull_meV_per_atom": 3, "magnetic_order": "ferromagnetic"}, "notes_on_the_results": {"notes": ["These values may be far off, even in sign, since it is an insulator whose Mn has 4 of one spin's d orbitals, and none of the other's, over 80% full.", "Spin–orbit coupling is added to the collinear state by second variation. In r²SCAN the spin moments within atomic spheres are Mn 3.30, O1 0.03 μB. This calculation leaves out the U, so its moments and gap differ from the ground state's. Without spin–orbit coupling, and on a rough k-mesh, the gap is about 0.9 eV.", "The easiest direction comes out as [0.26 0 1]. Spins along [1 0 −0.41] cost 0.73 meV per magnetic atom more, and along b, the hardest, 0.75. The barrier between the first two is K = 1.00 MJ/m³.", "In meV per magnetic atom, the energy along [1 0 −0.41] less that along [0.26 0 1] is made of +0.70 from spin–orbit coupling in second variation and +0.03 from the dipolar fields between the atoms (without a sample's shape). Half the change in each element's spin–orbit energy is Na +0.00, Mn +0.72, Ge +0.01, O −0.02. That splits what two elements cause together equally between them, and would add up to the first part if second order were exact.", "Orbital moments are means over a site's atoms, projected on orthogonalised (Löwdin) atomic orbitals, in second variation, and positive where parallel to the atom's spin.", "The dipolar part is summed over the spin density of the run without spin–orbit coupling. It leaves out each atom's field on itself, taking an atom to be all the points that lie nearest to it. With touching spheres as the atoms, it would be +0.05 meV per magnetic atom, in place of +0.03.", "In its projected form, r²SCAN sees the spin density only along the direction that is being tested, so a tilt of the spins away from that direction has no exchange field.", "The finest k-mesh has 600 points, with a smearing of 0.05 eV. The directions are compared by their free energies at that smearing. The PAW data and the cutoff, of 594 eV, are the defaults of the DFT code."]}, "run_times": {"this_property": ["r²SCAN single point, 2 runs (20 atoms, spin-polarised): 47 s (50 k-points) and 65 s (75 k-points) on 4 vCPUs (Intel Xeon).", "NumPy and SciPy, dipolar sum over the spin density: 37 s on 4 vCPUs (Intel Xeon).", "r²SCAN single point with force-theorem magnetic anisotropy, continued from the converged state (20 atoms, 75 k-points, 600-point k-mesh for the non-self-consistent bands, spin-polarised): 12 min on 4 vCPUs (Intel Xeon).", "Together these used 58 vCPU-minutes."]}}